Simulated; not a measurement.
{"formula": "V3Pt", "space_group": "Pm-3n", "property": "vacancy", "of": {"defect": "V vacancy", "charge": 0}, "method": {"name": "r²SCAN supercell, relaxed in a fixed cell", "program": "dft", "known_error": "In 25 pure metals the vacancy's energy was 0.3 eV from the measured one on average and up to 1.1 eV off; no alloy or metallic compound was checked, and of magnetic compounds only two oxides, whose O vacancies were 0.3 and 0.9 eV too high."}, "notes": ["It is in an antiferromagnetic supercell of 64 atoms that repeats every 9.6 Å.", "In the compound the chemical potential of V is at most its element's, and wherever it is lower, the vacancy costs less by as much.", "The values leave out spin–orbit coupling.", "The remaining notes are on the crystal's structure and ground state.", "r²SCAN can give a metal moments that are too large, or that the real one lacks, and can choose the wrong order."], "values": {"formation_energy_with_its_atom_put_in_its_element_eV": 2.63, "the_same_with_no_atom_moved_eV": 2.77, "element_as": "bcc V (space group Im-3m)", "change_of_net_moment_muB": 2.0}, "structure": {"cell": {"a": 4.794}, "sites": [["V", "6c", 0.25, 0, 0.5], ["Pt", "2a", 0, 0, 0]], "relaxed_in": "r²SCAN", "starting_structure": "a measured one from the Crystallography Open Database"}, "ground_state": {"method": "r²SCAN", "program": "dft", "energy_above_hull_meV_per_atom": 0, "magnetic_order": "antiferromagnetic"}, "notes_on_the_results": {"notes": ["A magnetic order or a slight distortion makes its V atoms unlike, and this is the cheapest that was calculated.", "Relaxing moves the nearest atoms: 2 V by 0.13 Å inwards on average; 4 Pt by 0.01 Å inwards on average.", "A learned potential (PET-OMat) gave DFT its first guesses, and found no other low minimum by pushing the atoms around this vacancy. Also relaxed: another V, 0.01 eV higher (its largest move is V's 0.06 Å)."]}, "run_times": {"this_property": ["The learned potential PET-OMat, relaxations of a supercell with a vacancy (63 atoms, 2 defect positions): 25 s on 16 vCPUs (Intel Xeon).", "r²SCAN relaxation in a fixed cell, 3 runs (3×3×3 k-mesh, spin-polarised): from 4.0 min (64 atoms, 4 steps) to 8.9 min (63 atoms, 6 steps) on 16 vCPUs (AMD EPYC), summing to 18 min.", "r²SCAN single point, 3 runs (spin-polarised): from 32 s (8 atoms, 1,536 k-points) to 4.3 min (63 atoms, 3×3×3 k-mesh) on 16 vCPUs (AMD EPYC), summing to 7.8 min.", "r²SCAN single point (8 atoms, 216 k-points, spin-polarised): 17 s on 4 vCPUs (AMD EPYC).", "r²SCAN single point, 2 runs (63 atoms, 192 k-points, spin-polarised): 5.5 to 9.2 min each on 32 vCPUs (AMD EPYC).", "Together these used 15 vCPU-hours.", "Its runs, timed or not, include those on the perfect crystal, but not any shared ones behind its element's energy."]}}